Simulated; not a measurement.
{"formula": "ZnS", "space_group": "P3m1", "property": "Bader charges", "method": {"name": "r²SCAN, with Bader's analysis of the density", "program": "our DFT code", "known_error": "In our tests on over 100 crystals, our DFT code's and VASP's mean charges of an element differed by 0.01 e in the median, and by about 0.3 e at most, in perchlorates, where our DFT code's match a calculation with all the electrons."}, "notes": ["A Bader charge is not an oxidation state: in a salt it's usually smaller, and in an alloy it also counts how the atoms share the space.", "Our own script averages the atoms' charges, and gives any maximum of the density on a bond between two like atoms of a non-metal or metalloid to those atoms.", "The remaining notes are on the crystal's structure and ground state.", "The gap in r²SCAN is typically 20 to 30% too narrow, by our tests."], "structure": {"cell": {"a": 3.81, "c": 80.954}, "sites": [["Zn", "1a", 0, 0, 0], ["Zn", "1a", 0, 0, 0.077], ["Zn", "1a", 0, 0, 0.1923], ["Zn", "1a", 0, 0, 0.3077], ["Zn", "1a", 0, 0, 0.423], ["Zn", "1a", 0, 0, 0.5383], ["Zn", "1a", 0, 0, 0.6153], ["Zn", "1a", 0, 0, 0.7692], ["Zn", "1a", 0, 0, 0.8462], ["Zn", "1b", "1/3", "2/3", 0.0385], ["Zn", "1b", "1/3", "2/3", 0.1539], ["Zn", "1b", "1/3", "2/3", 0.2692], ["Zn", "1b", "1/3", "2/3", 0.3462], ["Zn", "1b", "1/3", "2/3", 0.4615], ["Zn", "1b", "1/3", "2/3", 0.5768], ["Zn", "1b", "1/3", "2/3", 0.6923], ["Zn", "1b", "1/3", "2/3", 0.8077], ["Zn", "1b", "1/3", "2/3", 0.9231], ["Zn", "1c", "2/3", "1/3", 0.1154], ["Zn", "1c", "2/3", "1/3", 0.2307], ["Zn", "1c", "2/3", "1/3", 0.3846], ["Zn", "1c", "2/3", "1/3", 0.4999], ["Zn", "1c", "2/3", "1/3", 0.6538], ["Zn", "1c", "2/3", "1/3", 0.7308], ["Zn", "1c", "2/3", "1/3", 0.8846], ["Zn", "1c", "2/3", "1/3", 0.9616], ["S", "1a", 0, 0, 0.0482], ["S", "1a", 0, 0, 0.1635], ["S", "1a", 0, 0, 0.2788], ["S", "1a", 0, 0, 0.3942], ["S", "1a", 0, 0, 0.5095], ["S", "1a", 0, 0, 0.5865], ["S", "1a", 0, 0, 0.7404], ["S", "1a", 0, 0, 0.8173], ["S", "1a", 0, 0, 0.9712], ["S", "1b", "1/3", "2/3", 0.0096], ["S", "1b", "1/3", "2/3", 0.125], ["S", "1b", "1/3", "2/3", 0.2403], ["S", "1b", "1/3", "2/3", 0.3173], ["S", "1b", "1/3", "2/3", 0.4327], ["S", "1b", "1/3", "2/3", 0.548], ["S", "1b", "1/3", "2/3", 0.6634], ["S", "1b", "1/3", "2/3", 0.7788], ["S", "1b", "1/3", "2/3", 0.8942], ["S", "1c", "2/3", "1/3", 0.0866], ["S", "1c", "2/3", "1/3", 0.2019], ["S", "1c", "2/3", "1/3", 0.3558], ["S", "1c", "2/3", "1/3", 0.4711], ["S", "1c", "2/3", "1/3", 0.625], ["S", "1c", "2/3", "1/3", 0.7019], ["S", "1c", "2/3", "1/3", 0.8558], ["S", "1c", "2/3", "1/3", 0.9328]], "relaxed_in": "r²SCAN", "starting_structure": "a calculated one from the Materials Project"}, "values": {"mean_charges_e": {"Zn": 0.97, "S": -0.97}, "mean_basin_volumes_Å3": {"Zn": 13.1, "S": 26.0}}, "ground_state": {"method": "r²SCAN", "program": "our DFT code", "energy_above_hull_meV_per_atom": 0, "magnetic_order": "none"}, "run_times": {"this_property": ["Our DFT code, r²SCAN single point with Bader charges (52 atoms, 100 k-points): 2.1 min on 16 vCPUs (Intel Xeon)."]}}